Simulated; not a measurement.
{"formula": "ZnBeTe2", "space_group": "Cm", "property": "lattice thermal conductivity", "of": {"temperature_K": 600}, "method": {"name": "the phonons' Boltzmann equation with three-phonon, four-phonon and isotope scattering, and wave-like tunnelling between branches, on forces from r²SCAN+rVV10", "program": "The DFT code, phono3py 4.13 and FourPhonon 1.3, with our own scripts for the force constants", "known_error": "In our test of r²SCAN near 300 K on 44 crystals that are bonded in three dimensions, it lay typically 13% above single crystals' measured values and 50% above polycrystals', and one in ten was off by a factor of 2."}, "notes": ["Zn and Be are ordered here on sites with like surroundings, over which a real sample may mix them at random. The conductivity is the ordered model's. Scattering by disorder is left out, so the disordered alloy's may be several times lower, above all where it mixes unlike masses.", "The conductivity is a mean over directions, for the perfect lattice as it is at 0 K, whether or not that survives to this temperature.", "The force constants were fitted to the forces in 178 randomly displaced supercells, with Born charges found by perturbation theory with r²SCAN.", "The strongest bonds set the cubic forces' share, which says little of a loosely held atom.", "The carriers' medians are weighted by the heat that each mode carries, and that of the free path needn't be the product of the other two. These medians follow whichever modes still carry the heat, so more scattering can raise them.", "Branches are counted from the lowest at each wavevector.", "The phonons' mesh has 1,350 wavevectors, and a listed mode's share of the heat is that of all its equivalent wavevectors together. The modes nearest Γ also stand for the longer waves that the mesh misses, so their shares, and those of the lowest frequencies, depend on the mesh. The four-phonon rates are sampled at random, so the lifetime and share of a mode that is scattered mostly that way can be far off.", "Tunnelling between branches is in the conductivity, and is left out of the shares of the heat and of the medians.", "The grains' walls are taken to scatter every phonon. The values by axis within one grain include tunnelling.", "An element's sites are numbered in the order in which the structure lists them.", "Wavevectors q are in the reciprocal axes of the conventional cell.", "The values leave out spin–orbit coupling.", "The remaining notes are on the crystal's structure and ground state.", "The gap in r²SCAN+rVV10 is typically 20 to 30% too narrow, by our tests.", "With spin–orbit coupling a gap in r²SCAN+rVV10 is usually too narrow, so it needn't be nearer the real one than the gap without."], "structure": {"cell": {"a": 15.374, "b": 4.125, "c": 7.168, "beta": 117.48}, "sites": [["Zn", "2a", 0, 0, 0], ["Zn", "2a", 0.2434, 0, 0.9112], ["Be", "2a", 0.4943, 0, 0.4907], ["Be", "2a", 0.7498, 0, 0.418], ["Te", "2a", 0.0524, 0, 0.7021], ["Te", "2a", 0.3114, 0, 0.3216], ["Te", "2a", 0.568, 0, 0.2485], ["Te", "2a", 0.8093, 0, 0.7967]], "relaxed_in": "r²SCAN+rVV10", "starting_structure": "a calculated one from the Alexandria database"}, "values": {"conductivity_W_per_m_K": 7.1, "conductivity_by_axis_W_per_m_K": {"a": 6.8, "b": 7.9, "c": 6.6}, "isotopically_pure_conductivity_W_per_m_K": 7.3, "conductivity_in_100_nm_grains_W_per_m_K": 3.9, "conductivity_by_axis_within_one_100_nm_grain_W_per_m_K": {"a": 3.6, "b": 4.8, "c": 3.6}, "frequency_below_which_heat_is_carried_in_100_nm_grains_cm-1": {"50%": 60, "90%": 108}, "percent_of_heat_by_the_lowest_three_branches_in_100_nm_grains": 52, "lattice_thermal_diffusivity_mm2_per_s": 4.4, "isochoric_heat_capacity_MJ_per_m3_K": 1.6, "heat_carriers": {"median_free_path_nm": 77, "median_speed_km_per_s": 2.1, "median_lifetime_ps": 31, "percent_of_heat_capacity_that_carries_half_the_heat": 1.1}, "frequency_below_which_heat_is_carried_cm-1": {"50%": 40, "90%": 92}, "percent_of_heat_by_frequency_cm-1": {"0 to 20": 15, "20 to 40": 35, "40 to 60": 19, "60 to 80": 13, "80 to 100": 10, "100 to 120": 4, "over 120": 4}, "percent_of_heat_by_branch": {"1": 25, "2": 26, "3": 19, "4": 4, "5": 5, "6": 4, "7 to 24": 17}, "modes_that_carry_the_most_heat": [{"branch": 3, "at": "q = (1/5, 1/15, 0)", "equivalent_wavevectors": 4, "frequency_cm-1": 30, "speed_km_per_s": 4.0, "lifetime_ps": 83, "percent_of_heat": 1.8}, {"branch": 3, "at": "q = (0, 0, 1/9)", "equivalent_wavevectors": 2, "frequency_cm-1": 24, "speed_km_per_s": 4.2, "lifetime_ps": 120, "percent_of_heat": 1.7}, {"branch": 3, "at": "q = (0, 1/15, 1/9)", "equivalent_wavevectors": 4, "frequency_cm-1": 34, "speed_km_per_s": 4.1, "lifetime_ps": 73, "percent_of_heat": 1.7}, {"branch": 3, "at": "q = (1/5, 0, 0)", "equivalent_wavevectors": 2, "frequency_cm-1": 23, "speed_km_per_s": 4.7, "lifetime_ps": 99, "percent_of_heat": 1.5}, {"branch": 2, "at": "q = (1/5, 0, 0)", "equivalent_wavevectors": 2, "frequency_cm-1": 11, "speed_km_per_s": 2.1, "lifetime_ps": 470, "percent_of_heat": 1.5}, {"branch": 3, "at": "q = (1/5, 1/15, −1/9)", "equivalent_wavevectors": 4, "frequency_cm-1": 33, "speed_km_per_s": 4.0, "lifetime_ps": 64, "percent_of_heat": 1.5}, {"branch": 1, "at": "q = (1/5, 0, 0)", "equivalent_wavevectors": 2, "frequency_cm-1": 11, "speed_km_per_s": 2.1, "lifetime_ps": 450, "percent_of_heat": 1.4}, {"branch": 3, "at": "q = (0, 1/15, 0)", "equivalent_wavevectors": 2, "frequency_cm-1": 23, "speed_km_per_s": 4.1, "lifetime_ps": 96, "percent_of_heat": 1.4}], "heat_capacity_weighted_anharmonic_linewidth_percent_of_frequency": 1.7, "cubic_forces_at_classical_thermal_displacements_percent_of_harmonic": 28, "four_phonon_percent_of_heat_carrying_phonons_scattering": 19, "tunnelling_percent_of_conductivity": 1}, "ground_state": {"method": "r²SCAN+rVV10", "program": "dft", "energy_above_hull_meV_per_atom": 27, "magnetic_order": "none"}, "notes_on_the_results": {"notes": ["The conductivity would be 27% higher without four-phonon scattering, and 2% lower in the relaxation-time approximation.", "Our own correction for the longest sound waves, which phono3py's mesh samples poorly, gives 11% of the conductivity.", "By the fitted force constants, the lowest optical mode at Γ is 47 cm⁻¹, moving the atoms mostly along b, with 63% of its kinetic energy on Te (31% on Te4 and 25% on Te3) and 36% on Zn (20% on Zn2 and 16% on Zn1); and the lowest mode of the waves that double the cell, at the zone-boundary point q = (1, 0, 0), is 39 cm⁻¹, moving the atoms mostly along b, with 68% of its kinetic energy on Te (49% on Te4 and 12% on Te2) and 31% on Zn (29% on Zn2). Under 40 cm⁻¹ the fit can be off by tens of cm⁻¹, and can hide a weak instability. A mode can be low because its atoms are heavy, so these shares needn't show which atom is held most loosely.", "A separate calculation of its harmonic spectrum, by frozen waves, found no imaginary mode at its own wavevectors."]}, "run_times": {"this_property": ["Drawing of randomly displaced supercells: 2 s on 4 vCPUs (AMD EPYC).", "r²SCAN+rVV10 single point, 128 runs: from 4 s (32 atoms, 2×2×2 k-mesh) to 43 s (40 atoms, 2×2×2 k-mesh) on 16 vCPUs, summing to 25 min.", "r²SCAN+rVV10 single point, 54 runs: from 16 s (24 atoms, 2×2×2 k-mesh) to 50 s (24 atoms, 12 k-points) on 4 vCPUs (Intel Xeon), summing to 22 min.", "r²SCAN DFPT permittivity and Born charges with their ground state (8 atoms, 80 k-points, further k-points of its own for the field's response): 51 s on 16 vCPUs (Intel Xeon).", "phono3py and FourPhonon, phonon Boltzmann transport with three-phonon scattering and randomly sampled four-phonon processes, after a fit of force constants to given forces (8 atoms, 1,350 three-phonon q-points): 7.0 min on 16 vCPUs (Intel Xeon).", "Together these used 10 vCPU-hours."]}}